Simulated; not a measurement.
{"material": "amorphous Zr₈₄Ti₁₁Hf₅ oxide", "family": "amorphous high-κ oxides", "design": {"base": "Zr", "second": "Hf", "second_percent": 5, "third": "Ti", "third_percent": 11, "fourth": null, "fourth_percent": 0, "nitrogen": 0}, "nominal_atomic_percent": {"Hf": 1.67, "O": 66.67, "Ti": 3.67, "Zr": 28.0}, "method": "The learned potential PET-MAD-S 1.6 cooled 6 melts of about 100 atoms (starting temperature 3600 to 4200 K) at 80 to 280 K/ps, with its pressure corrected to DFT's, to 45% of their starting temperature, and then to 300 K in a few ps. r²SCAN+rVV10 then relaxed each glass's atoms and volume at 0 K. Springs kept the hot anions from pairing. So fast a quench leaves more disorder than a real glass has, and the composition may really crystallise or unmix. VASP then calculated the cells in r²SCAN+rVV10 at one k-point, without spin. A cell counts as relaxed if no force is over 0.15 eV/Å. A learned potential proposes how the ions follow a strain or a field, and directions in which it slides are pinned. That can leave one cell's modulus a fifth too high. The moduli are Voigt's averages, an upper bound. Neighbours are counted within 1.32 times the cation's usual distance to its three nearest anions, and their means are over the cations. The mean bond length averages each kind of bond's median. The formation energy is from the elements' crystals and molecules, whose runs had their own cutoff and k-meshes, with no correction. The electrons' responses are plain r²SCAN's. The spectrum is of independent electrons on a finer mesh, with the empty bands raised by HSE06's shift. Tauc's line is fitted where α is 30,000 to 200,000 per cm, and no gap is given where it ends well below the cells' lowest transitions. The index is at 633 nm, from ε∞ in a finite field, with that spectrum's dispersion.", "check_against_measurements": {"summary": "Against measurements on dense films and bulk glasses of oxides and oxynitrides, this method's mean error, and its root-mean-square error in a change, were: density 1% low and 5% (45 cases); Young's modulus 18% low and 21% (29 cases); index 1% high and 3% (34 cases); dielectric constant κ 3% low and 37% (76 cases); Tauc gap 13% low and 23% (31 cases, and 1 with no value). Over amorphous materials of all sorts, they were 1% high and 2% for 50 bond lengths, and 1% high and 13% for 53 coordination numbers. No formation energy or thermal conductivity was compared.", "properties": {"density": {"bar": "met", "least_change_taken_as_resolved": "12%"}, "Young's modulus": {"bar": "missed, with an error in a change of 21% (23% among films), against a bar of 11% and 64% for predicting no change", "least_change_taken_as_resolved": "26%"}, "refractive index": {"bar": "missed, with an error in a change of 4.1% among films, against a bar of 3.5% and 19% for predicting no change", "least_change_taken_as_resolved": "7%"}, "dielectric constant κ": {"bar": "missed, with an error in a change of 37% (45% among films), against a bar of 15% and 90% for predicting no change", "least_change_taken_as_resolved": "57%"}, "Tauc gap": {"bar": "missed, with an error in a change of 23%, against a bar of 9% and 39% for predicting no change", "least_change_taken_as_resolved": "26%"}, "mean bond length": {"bar": "missed, with an error in a change of 2.7% among films, against a bar of 2% and 22% for predicting no change", "least_change_taken_as_resolved": "4%"}, "mean coordination number": {"bar": "missed, with an error in a change of 13% (15% among films), against a bar of 10% and 69% for predicting no change", "least_change_taken_as_resolved": "17%"}}}, "known_limit": "In the comparison with measurements, five of nine films with much La or Zr had a calculated κ of 1.6 to 1.8 times the measured one, though two of LaLuO₃ had a third too little. So a rise in κ that comes from adding either may not be real.", "density_g_per_cm3": {"mean": 5.549, "standard_error": 0.065, "cells": 6}, "youngs_modulus_gpa": {"mean": 139.664, "standard_error": 4.528, "cells": 6}, "refractive_index": {"mean": 2.201, "standard_error": 0.011, "cells": 4}, "static_dielectric_constant": {"mean": 22.109, "standard_error": 1.06, "cells": 4}, "tauc_gap_ev": {"mean": 4.477, "standard_error": 0.061, "cells": 4}, "mean_coordination": {"mean": 6.48, "standard_error": 0.036, "cells": 6}, "mean_bond_length_angstrom": {"mean": 2.114, "standard_error": 0.003, "cells": 6}, "formation_energy_ev_per_atom": {"mean": -3.628, "standard_error": 0.006, "cells": 6}, "reuss_lower_bound_on_youngs_modulus_gpa": 127.22, "neighbours": {"Hf": {"O": {"number": 6.8, "median_distance_angstrom": 2.133}}, "O": {"Hf": {"number": 0.17, "median_distance_angstrom": 2.133}, "Ti": {"number": 0.295, "median_distance_angstrom": 1.93}, "Zr": {"number": 2.775, "median_distance_angstrom": 2.132}}, "Ti": {"O": {"number": 5.364, "median_distance_angstrom": 1.93}}, "Zr": {"O": {"number": 6.607, "median_distance_angstrom": 2.132}}}, "spectrum": {"note": "Near and below the gap it includes the defect states that so fast a quench leaves.", "photon_energy_ev": [3.5, 4.0, 4.5, 5.0, 5.5, 6.0, 6.5, 7.0, 7.5], "epsilon_2": [0.0, 0.0, 0.022, 0.282, 0.948, 2.009, 3.455, 4.909, 5.74]}, "notes_on_the_results": {"remarks": ["1 of the 6 melts showed Bragg peaks at first, and ended amorphous only when cooled again, faster.", "HSE06's highest filled and lowest empty levels at Γ, which may be a defect's, lie 4.65, 4.53, 4.40, 4.27 eV apart in the cells. It puts the six levels on each side of the gap 1.21 eV further apart, on average, than r²SCAN does.", "Tauc's line is fitted to the cells' mean r²SCAN spectrum of independent electrons, raised by that much, where α is 30,000 to 200,000 cm⁻¹. α first reaches 10,000 cm⁻¹ at 4.70 eV and 100,000 cm⁻¹ at 5.55 eV.", "The cells' own indices are 2.234, 2.195, 2.189, 2.186, and those cells' mean density is 5.512 g/cm³."]}, "run_times": ["melt and quench on the learned potential PET-MAD-S 1.6 (with VASP's single points, to correct its pressure), 6 runs (99 to 102 atoms): 6,839 to 10,862 s each on 4 vCPUs (AMD EPYC).", "r²SCAN+rVV10 relaxation in VASP, 6 runs (99 to 102 atoms): 429 to 1,232 s each on 16 vCPUs (AMD EPYC).", "r²SCAN response to a field in VASP, 4 runs (99 to 102 atoms): 1,987 to 3,108 s each on 16 vCPUs (AMD EPYC, Intel Xeon).", "r²SCAN+rVV10 force constants in VASP, 4 runs (99 to 102 atoms): 412 to 1,106 s each on 16 vCPUs (AMD EPYC).", "r²SCAN+rVV10 elastic constants in VASP, 6 runs (99 to 102 atoms): 985 to 1,705 s each on 16 vCPUs (AMD EPYC).", "HSE06 levels in VASP, 4 runs (99 to 102 atoms): 305 to 394 s each on 16 vCPUs (AMD EPYC).", "r²SCAN optical spectrum in VASP, 4 runs (99 to 102 atoms): 831 to 2,528 s each on 16 vCPUs (AMD EPYC, Intel Xeon)."]}